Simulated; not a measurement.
{"molecule": "Si(iPr)Cl2", "what": "The cross section and rate for the ionisation of dichloro(isopropyl)silicon by electrons, with its polarisability, in the gas", "formula": "C3H7Cl2Si", "ligands": {"iPr": "isopropyl"}, "about": "Each species is calculated as one molecule in vacuum, in its lowest form found. Molecules are chosen to fill series, and some have never been made.", "series": ["The ions of M(iPr)Cl2, in the gas", "The ions of SiCl2X, in the gas", "The ions of Si(iPr)X2, in the gas", "The ions of Si(iPr)₃₋ₙClₙ, in the gas"], "method": {"structure": "The lowest form found of the neutral, a doublet, from starts that the learned potential OrbMol-v2 proposed. It was relaxed in ωB97X-D3(BJ), in PySCF.", "cross_section": "The binary-encounter-Bethe (BEB) model of Kim and Rudd (Phys. Rev. A 50, 3954), a formula with no fitted constant, on the binding and kinetic energies of Hartree–Fock orbitals from PySCF 2.15.1. Those are in def2-TZVP. The level with the largest share (94%) of the orbital that ωB97X-D3(BJ)'s ion lacks is moved to ωB97M-V's vertical ionisation energy, as is any that lies above that, and the others keep Hartree–Fock's energies, which are often too deep. The rates depend strongly on those levels, so they're rougher than the peak. It's the total over all the ions that a collision gives, but leaves out excitation followed by autoionisation. Orbitals of like energies are listed together. Atoms beyond Ne have that basis uncontracted, and SBKJC core potentials, after Huo and Kim (Chem. Phys. Lett. 319, 576). Ionisation from those cores is left out.", "on_G₀W₀'s_levels": "The same sum, on ωB97X-D3(BJ)'s orbitals in that basis, with their binding energies from PySCF's G₀W₀ (density-fitted, by analytic continuation), and with no level moved. Each estimates a band of the photoelectron spectrum, without spin–orbit coupling, though beyond about 20 eV a real band often breaks up into satellites. Levels that DFT puts deeper than 40 eV only keep DFT's energies, and are marked so. A level's make-up is Löwdin's, in the free atoms' orbitals. Each spin has levels of its own, which only roughly stand for the ion's multiplets.", "dipole_and_polarisability": "ωB97M-V without its VV10 term, in PySCF, with all electrons in x2c-TZVPPall and diffuse functions. The polarisability is the electronic part alone, from the dipole in small static fields."}, "checks_against_measurements": ["On 13 measured peak cross sections of main-group molecules (etchants, CO2 and halides of Si, Ga, Ge and Sn), BEB on Hartree–Fock's levels is off by a mean of 1.54 Å² (20.6%), and it misses the limits that were set beforehand (20% in values, 50% in their differences, and 85% of those with the right sign). Its mean signed error is -9.8%, and its largest is 3.71 Å². Its differences between related molecules are 38% off, and 10 of the 11 that are clearly not zero have the right sign. On those 13, BEB on G₀W₀'s levels is off by 22.7%, and misses the limits too. On 7 more (alcohols, oxides of nitrogen and C2H2), which are too few to judge, the two are off by 12.5% and 20.6%, or 16.1% and 19.5% with a rough value for SiMe4.", "The rates, and the cross sections away from the peak, aren't checked.", "On 240 measured photoelectron bands up to 20 eV, of 50 small closed-shell molecules with no metal (matched in order), G₀W₀ is off by a mean of 0.24 eV (1.6%) and at most 1.0 eV, which passes the limit of 3% that was set beforehand. On 58 measured first bands of closed shells, many with heavy atoms, G₀W₀ is off by a mean of 0.15 eV (1.3%) and at most 0.5 eV, which passes the limit of 3% that was set beforehand. Radicals' aren't checked.", "On 16 measured polarisabilities (of hydrides, halides, three metallocenes and OsO4), ωB97M-V is off by a mean of 0.31 Å³ (3.6%), which passes the limit of 6% that was set beforehand, as do its trends. It had no case like this one, so this counts as unchecked."], "vertical_ionisation_energy_eV": {"ωB97M-V": 8.06, "PBE0-D3(BJ)": 8.2, "r²SCAN-D4": 8.16, "B2GP-PLYP-D3(BJ)": 8.14, "CCSD(T)": 8.19}, "Hartree–Fock_orbitals_[binding_eV,kinetic_eV,electrons]": [[9.3, 21.6, 1, "moved to the ionisation energy"], [11.6, 28.2, 1], [12.1, 27.3, 1], [12.4, 24.5, 2], [12.7, 23.6, 1], [12.9, 23.8, 1], [13.2, 22.6, 1], [13.4, 27.6, 2], [13.5, 32.8, 2], [13.7, 24.4, 2], [14.0, 22.8, 1], [14.8, 23.7, 2], [15.0, 25.8, 2], [15.6, 26.7, 2], [16.4, 23.0, 2], [17.1, 24.6, 2], [18.2, 19.7, 1], [18.8, 19.2, 1], [22.3, 31.2, 2], [25.6, 34.8, 2], [29.1, 32.8, 2], [29.6, 14.9, 2], [30.5, 14.3, 2], [305.7, 435.9, 6]], "BEB_cross_section_Å²": {"10 eV": 0.277, "12 eV": 0.559, "15 eV": 1.99, "20 eV": 5.94, "30 eV": 11.5, "50 eV": 16.1, "70 eV": 16.9, "100 eV": 16.3, "200 eV": 12.6, "500 eV": 7.27, "1000 eV": 4.37}, "its_peak": {"eV": 71, "Å²": 16.9}, "BEB_rate_coefficient_for_Maxwellian_electrons_m³_per_s": {"kT = 2 eV": {"value": 4.3e-16, "with_the_methods'_highest_and_lowest_ionisation_energies": [4e-16, 4.3e-16]}, "kT = 3 eV": {"value": 3.2e-15, "with_the_methods'_highest_and_lowest_ionisation_energies": [3.1e-15, 3.2e-15]}, "kT = 5 eV": {"value": 2.1e-14, "with_the_methods'_highest_and_lowest_ionisation_energies": [2.1e-14, 2.1e-14]}, "kT = 10 eV": {"value": 1.1e-13, "with_the_methods'_highest_and_lowest_ionisation_energies": [1.1e-13, 1.1e-13]}}, "on_G₀W₀'s_levels": {"G₀W₀_levels_[binding_eV,kinetic_eV,electrons,make-up]": [[8.5, 21.6, 1, "44% Si 3p, 23% Cl 3p"], [11.0, 28.5, 1, "41% C 2p, 32% Cl 3p"], [11.4, 28.0, 1, "38% Cl 3p, 35% C 2p"], [11.8, 24.5, 3, "97% Cl 3p"], [12.2, 24.1, 1, "95% Cl 3p"], [12.5, 23.6, 1, "74% Cl 3p"], [12.6, 28.1, 2, "40% C 2p, 30% H 1s"], [12.7, 33.3, 2, "70% C 2p, 24% H 1s"], [12.9, 24.2, 2, "60% Cl 3p"], [13.1, 23.4, 1, "56% Cl 3p, 20% C 2p"], [14.0, 24.2, 2, "58% Cl 3p"], [14.1, 26.0, 2, "48% C 2p, 30% H 1s"], [14.7, 27.1, 2, "62% C 2p, 22% H 1s"], [15.3, 23.4, 2, "45% C 2p, 22% Cl 3p"], [15.9, 25.1, 2, "60% C 2p, 22% H 1s"], [16.9, 20.0, 1, "33% C 2p, 29% Cl 3p"], [17.2, 20.0, 1, "29% Cl 3p, 28% C 2p"], [19.9, 31.4, 2, "32% C 2s, 28% H 1s"], [22.7, 35.8, 2, "49% C 2s, 33% H 1s"], [25.0, 15.0, 2, "86% Cl 3s"], [25.1, 33.7, 2, "58% C 2s, 20% H 1s"], [25.8, 14.1, 2, "72% Cl 3s"], [279.8, 435.5, 6, "99% C 1s", "DFT's"]], "BEB_cross_section_Å²": {"10 eV": 0.178, "12 eV": 0.534, "15 eV": 2.62, "20 eV": 7.17, "30 eV": 13.4, "50 eV": 18.1, "70 eV": 18.9, "100 eV": 18.0, "200 eV": 13.8, "500 eV": 7.91, "1000 eV": 4.74}, "its_peak": {"eV": 68, "Å²": 18.9}, "BEB_rate_coefficient_for_Maxwellian_electrons_m³_per_s": {"kT = 2 eV": 4.4e-16, "kT = 3 eV": 3.7e-15, "kT = 5 eV": 2.5e-14, "kT = 10 eV": 1.3e-13}, "agreement": "Its first level, at 8.55 eV, is 6% above ωB97M-V's vertical ionisation energy. Its peak is 12% above that on Hartree–Fock's levels, and its rate at kT = 3 eV is 16% above theirs."}, "in_ωB97M-V": {"dipole_moment_D": 2.24, "mean_polarisability_Å³": 14.1}, "atoms_in_ωB97X-D3(BJ)_Å": "Si 0.000 0.000 0.000; C -2.387 -1.445 0.385; C -1.048 -1.141 1.070; C -1.236 -0.555 2.476; H -2.981 -0.526 0.257; H -2.981 -2.144 0.996; H -2.249 -1.898 -0.609; H -0.458 -2.073 1.145; H -0.274 -0.361 2.973; H -1.795 0.394 2.436; H -1.809 -1.256 3.106; Cl -0.954 1.816 -0.181; Cl 1.814 0.325 0.915", "run_times": ["ωB97X-D3(BJ) relaxations of a neutral species, with its vibrations, and its single points in four functionals and with spin–orbit coupling, and its ions at that structure, its Hartree–Fock orbitals and its dipole in small fields, in PySCF (13 atoms): 474 s on 8 vCPUs (AMD EPYC).", "ωB97X-D3(BJ) single points of a neutral and its cation, with the neutral's Hartree–Fock orbitals and G0W0 levels, in PySCF (13 atoms): 198 s on 4 vCPUs (AMD EPYC)."]}